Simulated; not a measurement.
{"formula": "ZnSnF6", "space_group": "R-3", "property": "elastic stiffness", "method": {"name": "r²SCAN, from the stresses under strains of about 1% with the atoms relaxed, at 0 K", "program": "dft", "known_error": "In our tests of r²SCAN on semiconductors and insulators without moments, the bulk modulus was typically 6% from the measured one (167 crystals), and the shear modulus 4%, mostly too high (57)."}, "notes": ["The constants are the independent ones, in Voigt's notation, with x along a and y in the plane of a and b.", "The first three moduli are a polycrystal's, as Hill's means of Reuss's and Voigt's bounds, and they give the sound speeds and the Debye temperature. The hydrostatic bulk modulus is a single crystal's, in the limit of zero pressure. The minimum conductivity is Cahill's estimate of what vibrations alone would carry in the same solid fully disordered, at high temperature, and isn't the crystal's.", "An elastically stable crystal can still have unstable vibrations.", "The values leave out spin–orbit coupling.", "The remaining notes are on the crystal's structure and ground state.", "The gap of a halide in r²SCAN is typically 25 to 35% too narrow, by our tests."], "caution": "Some of these results are doubtful; see the notes after them.", "values": {"bulk_modulus_GPa": 26.0, "shear_modulus_GPa": 27.6, "young_modulus_GPa": 61.2, "poisson_ratio": 0.11, "elastically_stable": true, "elastic_constants_GPa": {"C11": 52.3, "C12": -9.2, "C13": 25.9, "C33": 87.5, "C44": 43.5, "C14": -19.2, "C15": -1.5}, "density_g_per_cm3": 4.66, "hydrostatic_bulk_modulus_GPa": 21.2, "bulk_modulus_bounds_GPa": [21.2, 30.8], "shear_modulus_bounds_GPa": [21.7, 33.5], "universal_anisotropy_index": 3.2, "bulk_over_shear_modulus": 0.94, "young_moduli_along_x_y_z_GPa": [34.2, 34.2, 56.4], "linear_compressibilities_along_x_y_z_per_TPa": [25.4, 25.4, -3.58], "longitudinal_sound_speed_km_per_s": 3.67, "transverse_sound_speed_km_per_s": 2.43, "mean_sound_speed_km_per_s": 2.66, "debye_temperature_K": 335, "minimum_lattice_thermal_conductivity_W_per_m_K": 0.85}, "structure": {"cell": {"a": 5.137, "c": 13.936}, "sites": [["Zn", "3a", 0, 0, 0], ["Sn", "3b", 0, 0, 0.5], ["F", "18f", 0.0037, 0.373, 0.2488]], "relaxed_in": "r²SCAN", "starting_structure": "a calculated one from the Materials Project"}, "ground_state": {"method": "r²SCAN", "program": "dft", "energy_above_hull_meV_per_atom": 0, "magnetic_order": "none"}, "notes_on_the_results": {"notes": ["The crystal is so anisotropic that its polycrystal's moduli are only a rough guide."]}, "run_times": {"this_property": ["r²SCAN relaxation in a fixed cell for the elastic constants, 4 runs (8 atoms, 6×6×6 k-mesh, 4 steps): 8 to 9 s each on 16 vCPUs (AMD EPYC), summing to 34 s.", "r²SCAN relaxation in a fixed cell for the elastic constants (8 atoms, 6×6×6 k-mesh, 2 steps): 9 s on 4 vCPUs (AMD EPYC).", "Together these used 9.7 vCPU-minutes."]}}